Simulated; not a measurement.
{"formula": "La2Pt4Ga3P", "space_group": "P-4m2", "property": "optical response and colour of a metal", "method": {"name": "r²SCAN", "program": "dft", "known_error": "In our tests on 21 metals, its reflectance near 633 nm missed the measured one by 4 percentage points in the median, but by 19 to 28 in copper, TiN and AuAl₂, and in an earlier test by 38 in VN."}, "notes": ["The spectrum is that of independent particles, without local fields or spin–orbit coupling. The free electrons' damping isn't calculated, but taken as 0.1 eV. The transitions between bands are smeared by 0.1 eV, and their lifetimes, which would smooth peaks and dips, are left out.", "A reflectance is a flat surface's at normal incidence, and the colour is that of its mirror reflection in daylight. They and ε are means over polarisations. The film is free-standing and has that mean ε, and the sunlight is AM1.5G. The sphere is far smaller than the wavelength, and a value for a range is a mean over photon energy. The dip is the lowest clear local minimum from 390 to 750 nm, and its place is only rough.", "r²SCAN misplaces the f levels of La, so the transitions from or to them are unreliable.", "The lowest plasmon is taken as the first energy at which ε₁ rises through zero with an ε₂ under 2, or under 5 if that zero is sharp. The strongest peak of energy loss can lie far higher. Over 8 eV ε₁ often grazes zero, so the plasmon can be many eV wide, and another zero could have counted. Its energy hasn't been tested against measurement."], "values": {"unscreened_plasma_energy_of_free_electrons_eV": 4.0, "least_unscreened_plasma_energy_over_polarisations_eV": 1.72, "polarisation_of_plasmon_and_onset": "across c", "lowest_plasmon_eV": 12.56, "interband_onset_eV": null, "reflectance_percent": {"450 nm": 46, "550 nm": 45, "633 nm": 53, "650 nm": 56}, "permittivity_at_633_nm": {"ε1": -4.0, "ε2": 12}, "dip_in_reflectance": {"wavelength_nm": 570, "reflectance_percent": 45}, "interband_ε2": {"0.5 eV": 71, "0.75 eV": 49, "1 eV": 37, "1.25 eV": 25, "1.5 eV": 20, "2 eV": 11, "3 eV": 7.8, "5 eV": 8.1}, "plasmonic_quality_−ε1/ε2_at_633_nm": 0.33, "colour_CIELAB": {"L*": 74, "a*": 2, "b*": 1, "C*": 2}, "sunlight_absorbed_by_an_opaque_piece_percent": 41, "daylight_through_a_10_nm_film_percent": 34, "width_of_hyperbolic_range_eV": 0.0, "absorption_of_a_small_sphere_in_water_um2_per_um3": {"400 to 700 nm": 22, "700 to 1350 nm": 5.8}, "mean_interband_ε2_from_800_to_2500_nm": 37}, "structure": {"cell": {"a": 4.383, "c": 9.968}, "sites": [["La", "2g", 0, 0.5, 0.2577], ["Pt", "1a", 0, 0, 0], ["Pt", "1b", 0.5, 0.5, 0], ["Pt", "2g", 0, 0.5, 0.6167], ["Ga", "1c", 0.5, 0.5, 0.5], ["Ga", "2g", 0, 0.5, 0.8703], ["P", "1d", 0, 0, 0.5]], "relaxed_in": "r²SCAN", "starting_structure": "a calculated one from the Alexandria database"}, "ground_state": {"method": "r²SCAN", "program": "dft", "energy_above_hull_meV_per_atom": 63, "magnetic_order": "none"}, "notes_on_the_results": {"notes": ["The free electrons' plasma energy is 4.00 eV (4.7 across c and 1.7 along c). The plasmon is given for light polarised across c, where the crystal conducts best. That polarisation's ε₁ first rises through zero at 2.13 eV, but with an ε₂ of 12 that is too damped to count as a plasmon. The lowest zero that is sharp, or has little loss, is the plasmon at 12.56 eV.", "Up to 8 eV, the mean ε₂ of the transitions between bands has a local peak of 9.8 at 3.8 eV. For light polarised across c, the ε₂ of the transitions between bands is already over 1 at 0.3 eV, the lowest energy that is looked at, so no onset is given. A clear window, in which it stays under 1 just above the plasmon, is looked for only where the plasmon lies under 5 eV.", "The absorption of a small sphere of it in water has no strong, clear peak between 0.5 and 5 eV, but rises to 53 μm² per μm³ by 5 eV. The sphere's plasmon needs ε₁ near −3.5 and a small ε₂.", "From 5.39 eV to 6.72 eV, ε₁ is negative for one polarisation and positive for another, and that is the widest of several such stretches. But to count as hyperbolic it has to be larger in size than ε₂ in both, and no such range is 0.05 eV wide. Within that stretch it comes nearest at 5.84 eV, where ε is 1.2 + 7.0i across c and −1.4 + 8.0i along c."]}, "run_times": {"this_property": ["r²SCAN single point with independent-particle optics (10 atoms, 294 k-points, 147-point k-mesh for the optics, 173 bands, k·p interpolation between the k-points): 70 s on 4 vCPUs (AMD EPYC)."]}}